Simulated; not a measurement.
{"formula": "Sr2MgSi2O7", "space_group": "P-42_1m", "property": "Seebeck coefficient against doping and temperature", "of": {"carriers": "electrons"}, "method": {"name": "Boltzmann equation at a constant relaxation time, on HSE06's bands with spin–orbit coupling, as our own script fitted them to its levels and r²SCAN's", "program": "The DFT code and BoltzTraP2 26.3.1", "known_error": "In our only tests with gaps over 1 eV in r²SCAN, on three oxides and TiCoSb, whose gaps reach 2.2 eV, it fell short of all 14 measured coefficients, typically by a third. Our checks add no k-points between the lines that a note describes, so a value can occasionally be off by several times what they show, above all where many bands cross near an edge, as in a supercell."}, "notes": ["Each mass is that of one parabolic band with as many electrons and the same conductivity or Seebeck coefficient.", "The values without an axis are for grains of all orientations side by side.", "While one sign of carrier conducts, the coefficient depends on how the relaxation time changes with energy, and not on its length. The second set of values has scattering in proportion to the density of states, which in doped crystals missed measurements by more, nearly always falling short, and sometimes had the wrong sign.", "The highest power factor is sought among the dopings of 10¹⁷ to 10²¹ per cm³ that give the coefficient the carriers' own sign, and leave the Fermi level within 0.5 eV of the gap.", "Doping only moves the Fermi level in the static crystal's bands, which is crude at 10²¹ per cm³. Phonon drag and polarons are left out, and whether the crystal can be so doped or so heated isn't calculated.", "The remaining notes are on the crystal's structure and ground state.", "The gap in r²SCAN is typically 20 to 30% too narrow, by our tests."], "caution": "Some of these results are doubtful; see the notes after them.", "values": {"net_doping_per_cm3": [1e+18, 1e+19, 1e+20, 1e+21], "seebeck_coefficient_microvolt_per_K": {"300 K": [-392, -202, -62, null], "600 K": [-482, -286, -115, null], "900 K": [-535, -338, -156, null]}, "seebeck_coefficient_with_scattering_by_density_of_states_microvolt_per_K": {"300 K": [-347, -162, -40, null], "600 K": [-435, -242, -80, null], "900 K": [-486, -290, -114, null]}, "seebeck_coefficient_by_axis_microvolt_per_K": {"a": {"300 K": [-392, -202, -62, null], "600 K": [-482, -286, -115, null], "900 K": [-535, -338, -156, null]}, "c": {"300 K": [-392, -202, -62, null], "600 K": [-481, -286, -115, null], "900 K": [-534, -338, -156, null]}}, "conductivity_over_relaxation_time_1e18_per_ohm_m_s": {"300 K": [0.061, 0.61, 5.9, null], "600 K": [0.06, 0.6, 5.8, null], "900 K": [0.058, 0.58, 5.7, null]}, "conductivity_over_relaxation_time_by_axis_1e18_per_ohm_m_s": {"a": {"300 K": [0.063, 0.62, 6.0, null], "600 K": [0.061, 0.61, 5.9, null], "900 K": [0.06, 0.6, 5.8, null]}, "c": {"300 K": [0.058, 0.58, 5.6, null], "600 K": [0.057, 0.57, 5.5, null], "900 K": [0.055, 0.55, 5.4, null]}}, "fermi_level_above_the_conduction_band_bottom_eV": {"300 K": [-0.05, 0.02, 0.17, null], "600 K": [-0.16, -0.03, 0.15, null], "900 K": [-0.29, -0.1, 0.13, null]}, "conductivity_mass_in_electron_masses": {"300 K": [0.46, 0.46, 0.48, null], "600 K": [0.47, 0.47, 0.49, null], "900 K": [0.48, 0.48, 0.5, null]}, "seebeck_mass_in_electron_masses": {"300 K": [0.45, 0.45, 0.46, null], "600 K": [0.46, 0.46, 0.46, null], "900 K": [0.46, 0.46, 0.46, null]}, "highest_power_factor_over_relaxation_time_1e10_W_per_m_K2_s": {"300 K": 2.8, "600 K": 7.8, "900 K": 14}, "doping_at_that_power_factor_per_cm3": {"300 K": 3e+19, "600 K": 8e+19, "900 K": 1e+20}, "seebeck_coefficient_at_that_power_factor_microvolt_per_K": {"300 K": -131, "600 K": -132, "900 K": -135}, "gap_of_these_bands_eV": 6.32}, "structure": {"cell": {"a": 8.013, "c": 5.163}, "sites": [["Sr", "4e", 0.1653, 0.6653, 0.492], ["Mg", "2a", 0, 0, 0], ["Si", "4e", 0.3613, 0.8613, 0.0561], ["O", "2c", 0, 0.5, 0.8369], ["O", "4e", 0.3601, 0.8601, 0.7454], ["O", "8f", 0.0794, 0.1899, 0.8019]], "relaxed_in": "r²SCAN", "starting_structure": "a measured one from the Crystallography Open Database"}, "ground_state": {"method": "r²SCAN", "program": "dft", "energy_above_hull_meV_per_atom": 0, "magnetic_order": "none"}, "notes_on_the_results": {"notes": ["The bands are r²SCAN's, corrected by a fit to HSE06's own levels at 36 k-points. Near the edges the fit misses a point that is left out of it by about 1 meV, on average.", "The bands have a gap of 6.32 eV, against a gap of 5.26 eV in r²SCAN with spin–orbit coupling.", "Within 0.3 eV of their bottom, the conduction bands have minima at Γ (one valley).", "The sums count the calculated bands' states within 1.2 eV of the band edges, with BoltzTraP2's limit on the Fermi function's argument (fd._FD_XMAX) set to 60. For the second set, our script finds the mean squared velocity at each energy in bins of 0.005 meV, on up to eight randomly shifted k-meshes.", "BoltzTraP2 interpolated the bands from 352 k-points that symmetry leaves distinct, and misses further points near the edges by about 1 meV. The crystal's lattice planes lie up to 8.0 Å apart, so each k-point near a band edge was put on a line of 20 across the zone, at right angles to those planes. As a check, the sums were repeated with lines of half as many, with other random shifts. That changes the given tables of Seebeck coefficients and conductivities by 2% or less, with a coefficient's size taken as at least 86 μV/K and at most 500.", "A null Seebeck coefficient at one doping is where the Fermi level would lie over 0.5 eV beyond the gap, which wasn't calculated.", "The remaining notes are on the crystal's structure and ground state.", "Learned potentials relaxed some other structures of this formula and put them higher, and DFT didn't calculate them, so one may still be lower."]}, "run_times": {"this_property": ["r²SCAN+SOC single point with band energies, 8 runs (24 atoms, 24 k-points): from 24 s (bands at 6 k-points) to 12 min (bands at 91 k-points) on 16 vCPUs, summing to 28 min.", "Gaussian-process model of a hybrid's correction to the bands, 3 runs: 1 to 2 s each on 4 vCPUs (AMD EPYC), summing to 4 s.", "HSE06+SOC single point with band energies, 2 runs (24 atoms, 12 k-points, light settings): 3.3 min (bands at 12 k-points) and 3.9 min (bands at 18 k-points) on 32 vCPUs (AMD EPYC).", "BoltzTraP2, band interpolation and Boltzmann transport, 2 runs (24 atoms, 38 bands): 57 s (352 irreducible k-points) and 58 s (173 irreducible k-points) on 4 vCPUs (AMD EPYC).", "BoltzTraP2, band interpolation and search for valleys (24 atoms, 38 bands, 84 irreducible k-points): 5 s on 4 vCPUs (AMD EPYC).", "Together these used 11 vCPU-hours."]}}